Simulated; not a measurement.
{"formula": "Sr2AgZn4Ga3", "space_group": "P-4m2", "property": "plasma frequency and Fermi velocity", "method": {"name": "r²SCAN", "program": "The DFT code and BoltzTraP2 26.3.1", "known_error": "In our tests on 28 metals, its plasma frequencies missed the measured ones by 13% in the median and were mostly too high, most of all in the magnets Fe and FeSn, at 1.7 and 2.6 times the measured."}, "notes": ["BoltzTraP2 interpolated the bands from 654 irreducible k-points. The sums over the Fermi surface are at 300 K, without spin–orbit coupling. The plasma frequency is Drude's, unscreened. All electrons are taken to have one mean free path λ, which isn't calculated. Correlations that make electrons heavier are left out."], "structure": {"cell": {"a": 4.414, "c": 10.536}, "sites": [["Sr", "2g", 0, 0.5, 0.2525], ["Ag", "1a", 0, 0, 0], ["Zn", "1c", 0.5, 0.5, 0.5], ["Zn", "1d", 0, 0, 0.5], ["Zn", "2g", 0, 0.5, 0.8699], ["Ga", "1b", 0.5, 0.5, 0], ["Ga", "2g", 0, 0.5, 0.6298]], "relaxed_in": "r²SCAN", "starting_structure": "a calculated one from the Alexandria database"}, "values": {"plasma_frequency_eV": 4.98, "rms_fermi_velocity_1e5_m_per_s": 6.75, "resistivity_times_mean_free_path_1e-16_ohm_m2": 14.9, "lowest_plasma_frequency_eV": 4.25, "highest_plasma_frequency_eV": 5.31, "resistivity_times_mean_free_path_along_best_axis_1e-16_ohm_m2": 13.1, "resistivity_times_mean_free_path_along_worst_axis_1e-16_ohm_m2": 20.5}, "ground_state": {"method": "r²SCAN", "program": "dft", "energy_above_hull_meV_per_atom": 32, "magnetic_order": "none"}, "notes_on_the_results": {"notes": ["The plasma frequency is 5.31 eV in the ab plane and 4.25 along c, with a root mean square of 4.98. On their own k-mesh, these sums have 0.43 states per eV and atom at the Fermi level.", "The resistivity times λ is 13.1 × 10⁻¹⁶ Ω m² in the ab plane and 20.5 along c, with a harmonic mean of 14.9."]}, "run_times": {"this_property": ["r²SCAN single point with band energies (10 atoms, 256 k-points, bands at 50 k-points): 35 s on 4 vCPUs (AMD EPYC).", "r²SCAN single point with band energies, 6 runs (10 atoms, 256 k-points): from 15 s (bands at 105 k-points) to 36 s (bands at 654 k-points) on 16 vCPUs (AMD EPYC), summing to 2.8 min.", "BoltzTraP2, band interpolation and Boltzmann transport, 4 runs (10 atoms, 6 bands): from 8 s (50 irreducible k-points) to 10 s (105 irreducible k-points) on 4 vCPUs (AMD EPYC), summing to 34 s.", "Together these used 49 vCPU-minutes."]}}